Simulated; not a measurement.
{"formula": "La6In5Sb", "space_group": "Immm", "property": "orbital make-up of the electronic states", "method": {"name": "r²SCAN, with Löwdin's projections of the states", "program": "our DFT code", "known_error": "In our tests on 61 crystals, our DFT code and VASP agreed within 0.05 eV on a centre and 1 point on a share nine times in ten, but another choice of orbitals often changes a share by 10 to 60% of itself, and typically moves a centre by 0.1 eV, or by 0.3 for an early metal's d and 0.7 for a metal's p."}, "notes": ["Our DFT code projects the states on free atoms' orbitals, made orthogonal by Löwdin's method, and our own script averages over energy, so counts and shares are approximate.", "A shell's centre is the mean energy of the middle 80% of its filled states, over all its element's atoms, and its marks are the means around their 10% and 90% points. Its count includes its share of the bonds, so a formally empty shell has one too.", "Energies are from the Fermi level, and states are counted down to −12 eV, or −17 for La 5d, In 5s, In 5p, Sb 5s and Sb 5p. A shell may have gaps between its marks, so its centre is a mean and needn't be a level. Weight in a distant band can pull a mark far out, and the centre too.", "Densities of states are of both spins, and are converged to about 5%, except beside narrow peaks and in dips. Those at the Fermi level are averaged over about 0.1 eV, so beside a steep edge they take in its tail.", "The rest of the states lies in shells that aren't named, such as most elements' outer s, or in no orbital, as between the atoms. Most metals' empty p shells aren't projected on, so their neighbours' counts and shares take in part of that weight.", "The d shell of La is wide enough to take in part of the neighbours' states, so its weight in the filled states and at the Fermi level can be too high.", "The f shell of La is empty in the free atom, so its count is mixed in from other states, and its weight in the filled states and at the Fermi level depends much on the projection.", "These states are calculated without spin–orbit coupling, which would split In 5p and Sb 5p."], "values": {"filled_shells": {"La 5d": {"electrons_per_atom": 2.2, "centre_eV": -1.84, "lower_mark_eV": null, "upper_mark_eV": -0.3}, "La 4f": {"electrons_per_atom": 0.1, "centre_eV": -1.13, "lower_mark_eV": -3.5, "upper_mark_eV": -0.1}, "In 5s": {"electrons_per_atom": 1.2, "centre_eV": -5.36, "lower_mark_eV": -6.4, "upper_mark_eV": -3.1}, "In 5p": {"electrons_per_atom": 1.9, "centre_eV": -1.54, "lower_mark_eV": -4.1, "upper_mark_eV": -0.5}, "Sb 5s": {"electrons_per_atom": 1.5, "centre_eV": -9.46, "lower_mark_eV": -9.6, "upper_mark_eV": -8.1}, "Sb 5p": {"electrons_per_atom": 3.5, "centre_eV": -2.7, "lower_mark_eV": -3.6, "upper_mark_eV": -1.3}}, "states_at_the_fermi_level_per_eV_per_atom": 0.71, "mean_states_per_eV_per_atom_in_ranges_from_the_fermi_level": {"−1.5 to 0 eV": 0.75, "−0.3 to 0 eV": 0.64, "0 to 0.3 eV": 0.93, "0 to 1.5 eV": 1.06}, "shares_at_the_fermi_level_percent": {"La 5d": 56, "In 5p": 25, "La 4f": 9, "Sb 5p": 3, "In 5s": 3, "Sb 5s": 1, "the rest": 4}, "states_at_the_fermi_level_per_eV_per_atom_of_its_element": {"La 5d": 0.79, "La 4f": 0.12, "In 5s": 0.047, "In 5p": 0.42, "Sb 5s": 0.054, "Sb 5p": 0.25}}, "structure": {"cell": {"a": 5.233, "b": 8.888, "c": 15.827}, "sites": [["La", "4g", 0, 0.2578, 0], ["La", "8l", 0, 0.2441, 0.3371], ["In", "2b", 0, 0.5, 0.5], ["In", "4i", 0, 0, 0.1647], ["In", "4j", 0.5, 0, 0.317], ["Sb", "2c", 0.5, 0.5, 0]], "relaxed_in": "r²SCAN", "starting_structure": "a calculated one from the Alexandria database"}, "ground_state": {"method": "r²SCAN", "program": "our DFT code", "energy_above_hull_meV_per_atom": 83, "magnetic_order": "none"}, "notes_on_the_results": {"notes": ["Part of La 5d lies far down, among the s bands, which pull its lower mark down to −5.4 eV, so that isn't given as a value.", "Within 1.5 eV of the Fermi level the density of states, per eV and atom and averaged over about 0.1 eV, is highest (2.15) at the upper end of that range. Within 1.5 eV of the Fermi level it is lowest (0.62) at −1.25 eV."]}, "run_times": {"this_property": ["Our DFT code, r²SCAN single point with density of states (12 atoms, 7×7×7 k-mesh, 13×13×13 k-mesh for the density of states): 87 s on 16 vCPUs (AMD EPYC)."]}}